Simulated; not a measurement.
{"formula": "Mg3MoN4", "space_group": "C2/m", "property": "refractive index and optical absorption", "method": {"name": "r²SCAN by independent particles, moved to HSE06's gap, without excitons, local fields, phonons or spin–orbit coupling", "program": "dft", "known_error": "In our tests on 54 crystals with direct gaps over 1.2 eV, it missed the refractive index measured below the gap by 3% on average, while Abbe numbers were about a quarter too high, and absorption near the edge was often only half the measured."}, "notes": ["The onsets share the error of HSE06's gap. In our tests on 150 semiconductors to which it gave 1 to 4 eV, HSE06 missed the measured gap by 0.3 eV on average, and was up to about 1 eV too narrow in ionic ones.", "Coordinates of k are in the reciprocal axes of the conventional cell.", "The remaining notes are on the crystal's structure and ground state.", "The gap in r²SCAN is typically 20 to 30% too narrow, by our tests."], "caution": "The crystal's structure or ground state is in some doubt; see the notes after the results.", "structure": {"cell": {"a": 9.08, "b": 7.12, "c": 6.028, "beta": 90.48}, "sites": [["Mg", "4i", 0.1138, 0, 0.3238], ["Mg", "8j", 0.1175, 0.2678, 0.8317], ["Mo", "4i", 0.3316, 0, 0.6696], ["N", "4i", 0.1247, 0, 0.682], ["N", "4i", 0.3568, 0, 0.3663], ["N", "8j", 0.1234, 0.2755, 0.18]], "relaxed_in": "r²SCAN", "starting_structure": "a calculated one from the Materials Project"}, "values": {"refractive_index_at_long_wavelengths": 2.39, "electronic_permittivity": 5.72, "refractive_index_at_589_nm": 2.52, "refractive_index_at_589_nm_by_polarisation": {"along b": 2.5, "at 36° from a": 2.5, "at 36° from c": 2.57}, "birefringence_at_long_wavelengths": 0.048, "birefringence_at_589_nm": 0.068, "abbe_number": 13, "onset_of_direct_absorption_at_1_per_μm_eV": 3.29, "onset_above_band_gap_eV": 0.58, "onset_of_direct_absorption_at_10_per_μm_eV": 3.58, "direct_absorption_at_589_nm_per_μm": 0, "efficiency_of_an_ideal_solar_cell_0.5_μm_thick_by_direct_absorption_percent": 1.9}, "ground_state": {"method": "r²SCAN", "program": "dft", "energy_above_hull_meV_per_atom": 30, "magnetic_order": "none"}, "notes_on_the_results": {"notes": ["Every transition is moved up by 0.74 eV, which makes the least direct gap 3.22 eV, as in HSE06. The band gap in HSE06 is 2.71 eV, and without phonons nothing is absorbed between the two.", "The transition across r²SCAN's least direct gap, at a point near k = (0.06, 0, 0.14), is weak: its Kane energy 2|p|²/m is 0.16 eV, as a mean over polarisations. The first transition at that point whose mean Kane energy is 1 eV or more lies 0.84 eV higher.", "Some polarisation reaches 1 per μm at 3.24 eV, and at 3.47 eV all of them do, a spread of 0.23 eV. The first polarisation lies along b and the last at 31° from c, 90° apart.", "Up to 10 eV, the mean ε₂, smoothed, has peaks of 6.4 at 4.4 eV and 9.0 at 7.0 eV.", "Sunlight (AM1.5G) offers 3.9 mA/cm² above the band gap of 2.71 eV, of which a film 500 nm thick on a mirror, with no reflection at its front, absorbs 0.9 by direct transitions. With only the radiative loss of a perfect absorber with that gap, a film's efficiency would be 1.9%. With so indirect a gap a real film also absorbs with a phonon's help, as silicon does, and could be far more efficient.", "The remaining notes are on the crystal's structure and ground state.", "The crystal lies 30 meV per atom above another structure of this formula, one from the Materials Project in space group Pmn2_1."]}, "run_times": {"this_property": ["HSE06 single point with band energies (16 atoms, 48 k-points, bands at 4 k-points): 20 s on 16 vCPUs (AMD EPYC).", "r²SCAN single point with independent-particle optics, 2 runs (16 atoms, 90 k-points): 10 s (1 k-point for the optics, 33 empty bands) and 4.0 min (55 empty bands) on 4 vCPUs (AMD EPYC).", "Together these used 22 vCPU-minutes."]}}